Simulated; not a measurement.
{"formula": "NiMn2Te3", "space_group": "P2_1/m", "property": "relaxed structure and formation energy", "method": {"name": "r²SCAN+rVV10", "program": "dft", "known_error": "On layered crystals in our tests, it missed measured formation enthalpies by 0.08 eV per atom and volumes by 1.9% on average. Its competing phases and elements may have used any of our builds. Put on one zero, their energies agreed within 0.13 meV per atom in nine of ten, but about one magnetic run in fifty ended in another state."}, "notes": ["A learned potential took the relaxation's first steps, and DFT finished it. No distortion of lower symmetry was looked for, except any that an order of spins or orbitals brings, so the crystal may be unstable against one.", "The values with spin–orbit coupling rest on a further run, with no atom moved and the spins started along c. All the others leave it out.", "The hull is built from a list of measured and predicted phases of these elements, in the same method. Most of those were relaxed by a learned potential and then loosely by DFT, which in a few left the potential's cell as it was.", "In our tests the cohesive energies of 22 transition metals missed by 0.4 eV per atom on average, and a compound carries its elements' errors in proportion.", "The states at the Fermi level are averaged over about 0.1 eV.", "A label such as Mn1 counts that element's sites, in the structure's order.", "Our list of phases has no other structure of this formula, so none was compared.", "r²SCAN+rVV10 can give a metal moments that are too large, or that the real one lacks, and can choose the wrong order.", "r²SCAN's large moments on Mn made several metals' volumes over 5% too large in our tests."], "structure": {"cell": {"a": 7.513, "b": 3.961, "c": 10.2, "beta": 103.74}, "sites": [["Ni", "2e", 0.0483, 0.25, 0.4308], ["Mn", "2e", 0.1735, 0.25, 0.6983], ["Mn", "2e", 0.6217, 0.25, 0.0859], ["Te", "2e", 0.5473, 0.25, 0.8141], ["Te", "2e", 0.7426, 0.25, 0.4971], ["Te", "2e", 0.9852, 0.25, 0.1756]], "relaxed_in": "r²SCAN+rVV10", "before_relaxation": {"source": "a calculated one from the Open Quantum Materials Database", "space_group": "P2_1/m", "cell": {"a": 7.56, "b": 3.671, "c": 9.962, "beta": 107.87}, "sites": [["Ni", "2e", 0.0406, 0.25, 0.4279], ["Mn", "2e", 0.2119, 0.25, 0.7074], ["Mn", "2e", 0.5943, 0.25, 0.0901], ["Te", "2e", 0.59, 0.25, 0.8312], ["Te", "2e", 0.7237, 0.25, 0.4846], ["Te", "2e", 0.9496, 0.25, 0.1655]]}}, "values": {"formation_energy_eV_per_atom": -0.41, "energy_above_hull_meV_per_atom": 38, "cohesive_energy_eV_per_atom": 3.63, "band_gap_eV": 0.0, "states_at_fermi_level_per_eV_per_atom": 0.39, "unenhanced_sommerfeld_coefficient_mJ_per_K2_per_mol_of_atoms": 0.91, "density_g_per_cm3": 6.21, "volume_Å3_per_atom": 24.57, "magnetic_order": "antiferromagnetic", "kind_of_order_is_decided_in_this_method": true, "net_moment_μB_per_formula_unit": 0.0, "formation_energy_with_spin_orbit_eV_per_atom": -0.405, "band_gap_with_spin_orbit_eV": 0.0, "states_at_fermi_level_with_spin_orbit_per_eV_per_atom": 0.38, "dimensions_of_bonding": 2, "is_polar": false, "nearest_neighbours_Å": {"Ni–Te": 2.53, "Mn–Te": 2.67, "Ni–Mn": 2.67}, "neighbours": {"Ni": "4 Te (3 at 2.53 and 1 at 2.54 Å), 2 Ni at 2.63 Å and 3 Mn (1 at 2.67 and 2 at 2.72 Å) [NiTe₄ tetrahedron, angles 103 to 117°]", "Mn1": "3 Ni (1 at 2.67 and 2 at 2.72 Å), 5 Te (3 at 2.78 and 2 at 2.98 Å) and 2 Mn at 3.09 Å [1 more Te at 3.40 Å]", "Mn2": "4 Te (1 at 2.67, 2 at 2.68 and 1 at 2.69 Å) and 4 Mn (2 at 2.97 and 2 at 3.09 Å) [MnTe₄ tetrahedron, angles 95 to 114°]", "Te1": "4 Mn (2 at 2.68, 1 at 2.69 and 1 at 2.78 Å)", "Te2": "3 Ni (2 at 2.53 and 1 at 2.54 Å) and 2 Mn at 2.98 Å", "Te3": "1 Ni at 2.53 Å and 3 Mn (1 at 2.67 and 2 at 2.78 Å)"}, "lowest_mixture_of_other_formulas": [{"formula": "MnTe", "space_group": "P4/nmm", "share_of_atoms": 0.667, "formation_energy_eV_per_atom": -0.568, "structure_is_from": "our own calculations"}, {"formula": "NiTe", "space_group": "R3m", "share_of_atoms": 0.333, "formation_energy_eV_per_atom": -0.208, "structure_is_by_analogy": true}], "energy_above_that_mixture_meV_per_atom": 38}, "notes_on_the_results": {"notes": ["Through its 4 Te, Ni shares edges with 2 Ni and 3 Mn, and corners with 2 Ni (Ni–Te–Ni 103°) and 3 Mn. Through its 5 Te, Mn1 shares edges with 3 Ni and 4 Mn, and corners with 2 Ni and 1 Mn (Mn–Te–Mn 112°). Through its 4 Te, Mn2 shares edges with 4 Mn, and corners with 1 Ni and 3 Mn (Mn–Te–Mn 95 to 112°).", "The strongest bonds, judged by their lengths, form layers, and the shortest contact between those is Te–Te at 3.85 Å.", "The formation energy is relative to ferromagnetic fcc Ni, antiferromagnetic δ-Mn (lower in r²SCAN+rVV10 than its usual form) and trigonal Te.", "The MnTe in the mixture lies 12 meV per atom below its usual form, which is in space group P6_3/mmc (COD 1537607)."]}, "run_times": {"relaxation_and_ground_state": ["The learned potential PET-OMat, first guess at the structure, which DFT may not use (12 atoms): 8 s on 4 vCPUs (Intel Xeon).", "r²SCAN+rVV10 single point (12 atoms, 48 k-points, spin-polarised): 27 s on 4 vCPUs (Intel Xeon).", "r²SCAN+rVV10 single point, 55 runs (spin-polarised, light settings): from 14 s (12 atoms, 144 k-points) to 70 s (24 atoms, 60 k-points) on 16 vCPUs (Intel Xeon), summing to 27 min.", "r²SCAN+rVV10 relaxation, 7 runs (spin-polarised): from 58 s (12 atoms, 120 k-points, 5 steps) to 4.6 min (24 atoms, 168 k-points, 4 steps) on 16 vCPUs (Intel Xeon), summing to 14 min.", "r²SCAN+rVV10 single point with band energies (24 atoms, 168 k-points, bands at 156 k-points, spin-polarised): 3.9 min on 16 vCPUs (Intel Xeon).", "r²SCAN+rVV10 single point with density of states (24 atoms, 30 k-points, 240-point k-mesh for the density of states, spin-polarised): 59 s on 16 vCPUs (Intel Xeon).", "r²SCAN+rVV10+SOC single point with density of states (24 atoms, 30 k-points, 240-point k-mesh for the density of states): 3.0 min on 16 vCPUs (Intel Xeon).", "Together these used 13 vCPU-hours."]}}